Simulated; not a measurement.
{"formula": "Sr2NiRuO6", "space_group": "Fm-3m", "property": "magnetic moments under pressure", "method": {"name": "r²SCAN+U (U = 2.4 eV on Ni), from cells of slightly less and more volume with the shape and atoms relaxed, at 0 K", "program": "dft", "known_error": "In our tests of r²SCAN on three strongly magnetic metals, the net moment's fall with pressure was within 12% of the measured one in two of them, but three times too small in YFe₂, and in 29 crystals whose d ln m/d ln V was 1 or more, another meta-GGA found no magnetic order in half, and typically differed by a factor of two in the rest."}, "notes": ["The remaining notes are on the crystal's structure and ground state.", "r²SCAN+U can choose the wrong magnetic order, or give one to a crystal that really has none."], "caution": "The crystal's structure or ground state is in some doubt; see the notes after the results.", "structure": {"cell": {"a": 7.836}, "sites": [["Sr", "8c", 0.25, 0.25, 0.25], ["Ni", "4a", 0, 0, 0], ["Ru", "4b", 0.5, 0.5, 0.5], ["O", "24e", 0.2568, 0, 0]], "relaxed_in": "r²SCAN+U (U = 2.4 eV on Ni)", "starting_structure": "a calculated one from the Materials Project"}, "values": {"log_moment_slope_with_log_volume": 0.01, "hydrostatic_bulk_modulus_GPa": 154}, "ground_state": {"method": "r²SCAN+U", "program": "dft", "energy_above_hull_meV_per_atom": 12, "magnetic_order": "ferromagnetic"}, "notes_on_the_results": {"notes": ["With 2% less and more volume (steps of 0.02 in ln V), and the shape and atoms relaxed, in the same magnetic order, the pressure changes by +3.22 and −2.93 GPa, which is a bulk modulus of 154 GPa.", "The integral of the spin density's size, which is 0.41 μB per atom, changes by −0.02% when squeezed and by +0.02% when stretched, so d ln m/d ln V is 0.01. The net moment doesn't change.", "The remaining notes are on the crystal's structure and ground state.", "The Ru ions lie on a symmetry axis and, by a rough count from the net moment, may have their d level partly filled. Uniform strains that split it led to no clearly lower state, but no run started from a Jahn–Teller distortion that alternates from ion to ion. So r²SCAN+U could have missed a gap that needs such a distortion, or an order of the orbitals or charges.", "The crystal comes out as a metal with its U, which suits insulators: a U favours moments, and an order of charges or orbitals that would open a gap can be missed.", "The ground state leaves out spin–orbit coupling, which is strong on Ru, and can change or remove the moments, and with them the order and any gap."]}, "run_times": {"this_property": ["r²SCAN+U relaxation in a fixed cell, 3 runs (10 atoms, 9×9×9 k-mesh, spin-polarised): from 10 s (1 step) to 16 s (3 steps) on 16 vCPUs (Intel Xeon), summing to 37 s."]}}